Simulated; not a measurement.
{"series": "recombinative desorption, as the site changes (reaction: H* + H* → H₂(g); crystal: Si₀.₇₅Ge₀.₂₅; face: (001)-2×1; cover of the other sites: H; site's atoms: Ge and Ge; strain: that of growth on Si)", "what_changes": "the site", "about": "These values are gathered from the members' own records, and the series may have further members that aren't given here. A pair of members is compared in the methods that have both. The methods disagree on it if two put it in opposite orders, each by more than any stated margin, and it's otherwise too close to tell if one is within that margin. Signs are counted likewise. A percentage is null where the mean size is within the margin. Agreement between methods doesn't show that they're right.", "quantities": [{"quantity": "the barrier from the lowest earlier minimum on the surface to the saddle, in eV", "methods_and_checks": [{"for": ["at neighbouring atoms of two dimers in one row (Ge–H and Ge–H)"], "about": "Plane-wave PAW DFT on slabs in the DFT code, with no zero-point terms. A learned potential proposed the structures, r²SCAN+rVV10 converged them, and any other method is a single point on those. This sort of step missed our check against measurements. Against 6 measured barriers to the desorption of H₂ from Si, Ge and diamond, and of HCl and HBr from Ge, with zero-point terms added and the lowest of our mechanisms for each, r²SCAN+rVV10 was off by 0.33 eV on average (15% of their mean size), and too high in 4. On the same structures the error was 0.34 eV (15%) in HSE06-D3(BJ), 0.43 eV (19%) in rev-vdW-DF2, 0.49 eV (21%) in RPBE. Of 8 differences over 0.3 eV between those cases, r²SCAN+rVV10 had the right sign in 8, and was off by 0.63 eV (39%) on average. Most of the references rest on desorption peaks with an assumed prefactor, and are uncertain by about 15%. The largest misses, on diamond, are each for one mechanism. RPBE has no dispersion term, so can put a state that dispersion binds, as it does a large adsorbed molecule, far too high. The methods' agreement is therefore also counted without it."}, {"for": ["at the two atoms of one dimer (Ge–H and Ge–H)"], "about": "Plane-wave PAW DFT on slabs in the DFT code, with no zero-point terms. A learned potential proposed the structures, r²SCAN+rVV10 converged them, and any other method is a single point on those. This sort of step missed our check against measurements. Against 6 measured barriers to the desorption of H₂ from Si, Ge and diamond, and of HCl and HBr from Ge, with zero-point terms added and the lowest of our mechanisms for each, r²SCAN+rVV10 was off by 0.33 eV on average (15% of their mean size), and too high in 4. On the same structures the error was 0.34 eV (15%) in HSE06-D3(BJ), 0.43 eV (19%) in rev-vdW-DF2, 0.49 eV (21%) in RPBE. Of 8 differences over 0.3 eV between those cases, r²SCAN+rVV10 had the right sign in 8, and was off by 0.63 eV (39%) on average. Most of the references rest on desorption peaks with an assumed prefactor, and are uncertain by about 15%. The largest misses, on diamond, are each for one mechanism. RPBE has no dispersion term, so can put a state that dispersion binds, as it does a large adsorbed molecule, far too high. The methods' agreement is therefore also counted without it. A value “on a cluster” is a hybrid's on the slab, corrected to the named method on a cluster that is cut from it, and so isn't independent of that hybrid's."}], "members": [{"member": "at neighbouring atoms of two dimers in one row (Ge–H and Ge–H)", "r²SCAN+rVV10": 1.69, "HSE06-D3(BJ)": 1.73, "rev-vdW-DF2": 1.35, "RPBE": 1.4}, {"member": "at the two atoms of one dimer (Ge–H and Ge–H)", "r²SCAN+rVV10": 2.27, "CCSD(T) on a cluster": 2.52, "HSE06-D3(BJ)": 2.28, "rev-vdW-DF2": 2.01, "RPBE": 2.05, "ωB97M-V": 2.56}], "agreement": {"margin": 0.03, "all methods but RPBE and CCSD(T) on a cluster": {"on_each_member's_sign": {"agree": 2, "disagree": 0}, "on_each_pair's_order": {"agree": 1, "disagree": 0}}, "all methods": {"on_each_member's_sign": {"agree": 2, "disagree": 0}, "on_each_pair's_order": {"agree": 1, "disagree": 0}}, "HSE06-D3(BJ) against r²SCAN+rVV10": {"on_each_member's_sign": {"agree": 2, "disagree": 0}, "on_each_pair's_order": {"agree": 1, "disagree": 0}, "mean_difference": 0.025, "mean_absolute_difference_as_percent_of_the_mean_size": 1.3, "mean_absolute_difference_in_changes_between_members_as_percent_of_their_mean_size": 5.2}, "rev-vdW-DF2 against r²SCAN+rVV10": {"on_each_member's_sign": {"agree": 2, "disagree": 0}, "on_each_pair's_order": {"agree": 1, "disagree": 0}, "mean_difference": -0.3, "mean_absolute_difference_as_percent_of_the_mean_size": 15.2, "mean_absolute_difference_in_changes_between_members_as_percent_of_their_mean_size": 13.8}, "RPBE against r²SCAN+rVV10": {"on_each_member's_sign": {"agree": 2, "disagree": 0}, "on_each_pair's_order": {"agree": 1, "disagree": 0}, "mean_difference": -0.255, "mean_absolute_difference_as_percent_of_the_mean_size": 12.9, "mean_absolute_difference_in_changes_between_members_as_percent_of_their_mean_size": 12.1}}}, {"quantity": "the largest rise on the whole way from the reactants to the products, any desorption included, in eV", "methods_and_checks": [{"for": ["at neighbouring atoms of two dimers in one row (Ge–H and Ge–H)"], "about": "Plane-wave PAW DFT on slabs in the DFT code, with no zero-point terms. A learned potential proposed the structures, r²SCAN+rVV10 converged them, and any other method is a single point on those. This sort of step missed our check against measurements. Against 6 measured barriers to the desorption of H₂ from Si, Ge and diamond, and of HCl and HBr from Ge, with zero-point terms added and the lowest of our mechanisms for each, r²SCAN+rVV10 was off by 0.33 eV on average (15% of their mean size), and too high in 4. On the same structures the error was 0.34 eV (15%) in HSE06-D3(BJ), 0.43 eV (19%) in rev-vdW-DF2, 0.49 eV (21%) in RPBE. Of 8 differences over 0.3 eV between those cases, r²SCAN+rVV10 had the right sign in 8, and was off by 0.63 eV (39%) on average. Most of the references rest on desorption peaks with an assumed prefactor, and are uncertain by about 15%. The largest misses, on diamond, are each for one mechanism. RPBE has no dispersion term, so can put a state that dispersion binds, as it does a large adsorbed molecule, far too high. The methods' agreement is therefore also counted without it."}, {"for": ["at the two atoms of one dimer (Ge–H and Ge–H)"], "about": "Plane-wave PAW DFT on slabs in the DFT code, with no zero-point terms. A learned potential proposed the structures, r²SCAN+rVV10 converged them, and any other method is a single point on those. This sort of step missed our check against measurements. Against 6 measured barriers to the desorption of H₂ from Si, Ge and diamond, and of HCl and HBr from Ge, with zero-point terms added and the lowest of our mechanisms for each, r²SCAN+rVV10 was off by 0.33 eV on average (15% of their mean size), and too high in 4. On the same structures the error was 0.34 eV (15%) in HSE06-D3(BJ), 0.43 eV (19%) in rev-vdW-DF2, 0.49 eV (21%) in RPBE. Of 8 differences over 0.3 eV between those cases, r²SCAN+rVV10 had the right sign in 8, and was off by 0.63 eV (39%) on average. Most of the references rest on desorption peaks with an assumed prefactor, and are uncertain by about 15%. The largest misses, on diamond, are each for one mechanism. RPBE has no dispersion term, so can put a state that dispersion binds, as it does a large adsorbed molecule, far too high. The methods' agreement is therefore also counted without it. A value “on a cluster” is a hybrid's on the slab, corrected to the named method on a cluster that is cut from it, and so isn't independent of that hybrid's."}], "members": [{"member": "at neighbouring atoms of two dimers in one row (Ge–H and Ge–H)", "r²SCAN+rVV10": 1.73, "HSE06-D3(BJ)": 1.79, "rev-vdW-DF2": 1.54, "RPBE": 1.42}, {"member": "at the two atoms of one dimer (Ge–H and Ge–H)", "r²SCAN+rVV10": 2.27, "CCSD(T) on a cluster": 2.52, "HSE06-D3(BJ)": 2.28, "rev-vdW-DF2": 2.01, "RPBE": 2.05, "ωB97M-V": 2.56}], "agreement": {"margin": 0.03, "all methods but RPBE and CCSD(T) on a cluster": {"on_each_member's_sign": {"agree": 2, "disagree": 0}, "on_each_pair's_order": {"agree": 1, "disagree": 0}}, "all methods": {"on_each_member's_sign": {"agree": 2, "disagree": 0}, "on_each_pair's_order": {"agree": 1, "disagree": 0}}, "HSE06-D3(BJ) against r²SCAN+rVV10": {"on_each_member's_sign": {"agree": 2, "disagree": 0}, "on_each_pair's_order": {"agree": 1, "disagree": 0}, "mean_difference": 0.035, "mean_absolute_difference_as_percent_of_the_mean_size": 1.7, "mean_absolute_difference_in_changes_between_members_as_percent_of_their_mean_size": 9.3}, "rev-vdW-DF2 against r²SCAN+rVV10": {"on_each_member's_sign": {"agree": 2, "disagree": 0}, "on_each_pair's_order": {"agree": 1, "disagree": 0}, "mean_difference": -0.225, "mean_absolute_difference_as_percent_of_the_mean_size": 11.3, "mean_absolute_difference_in_changes_between_members_as_percent_of_their_mean_size": 13.0}, "RPBE against r²SCAN+rVV10": {"on_each_member's_sign": {"agree": 2, "disagree": 0}, "on_each_pair's_order": {"agree": 1, "disagree": 0}, "mean_difference": -0.265, "mean_absolute_difference_as_percent_of_the_mean_size": 13.3, "mean_absolute_difference_in_changes_between_members_as_percent_of_their_mean_size": 16.7}}}, {"quantity": "the reaction energy, in eV", "methods_and_checks": [{"for": ["at neighbouring atoms of two dimers in one row (Ge–H and Ge–H)"], "about": "Plane-wave PAW DFT on slabs in the DFT code, with no zero-point terms. A learned potential proposed the structures, r²SCAN+rVV10 converged them, and any other method is a single point on those. This sort of step missed our check against measurements. Against 6 measured barriers to the desorption of H₂ from Si, Ge and diamond, and of HCl and HBr from Ge, with zero-point terms added and the lowest of our mechanisms for each, r²SCAN+rVV10 was off by 0.33 eV on average (15% of their mean size), and too high in 4. On the same structures the error was 0.34 eV (15%) in HSE06-D3(BJ), 0.43 eV (19%) in rev-vdW-DF2, 0.49 eV (21%) in RPBE. Of 8 differences over 0.3 eV between those cases, r²SCAN+rVV10 had the right sign in 8, and was off by 0.63 eV (39%) on average. Most of the references rest on desorption peaks with an assumed prefactor, and are uncertain by about 15%. The largest misses, on diamond, are each for one mechanism. RPBE has no dispersion term, so can put a state that dispersion binds, as it does a large adsorbed molecule, far too high. The methods' agreement is therefore also counted without it."}, {"for": ["at the two atoms of one dimer (Ge–H and Ge–H)"], "about": "Plane-wave PAW DFT on slabs in the DFT code, with no zero-point terms. A learned potential proposed the structures, r²SCAN+rVV10 converged them, and any other method is a single point on those. This sort of step missed our check against measurements. Against 6 measured barriers to the desorption of H₂ from Si, Ge and diamond, and of HCl and HBr from Ge, with zero-point terms added and the lowest of our mechanisms for each, r²SCAN+rVV10 was off by 0.33 eV on average (15% of their mean size), and too high in 4. On the same structures the error was 0.34 eV (15%) in HSE06-D3(BJ), 0.43 eV (19%) in rev-vdW-DF2, 0.49 eV (21%) in RPBE. Of 8 differences over 0.3 eV between those cases, r²SCAN+rVV10 had the right sign in 8, and was off by 0.63 eV (39%) on average. Most of the references rest on desorption peaks with an assumed prefactor, and are uncertain by about 15%. The largest misses, on diamond, are each for one mechanism. RPBE has no dispersion term, so can put a state that dispersion binds, as it does a large adsorbed molecule, far too high. The methods' agreement is therefore also counted without it. A value “on a cluster” is a hybrid's on the slab, corrected to the named method on a cluster that is cut from it, and so isn't independent of that hybrid's."}], "members": [{"member": "at neighbouring atoms of two dimers in one row (Ge–H and Ge–H)", "r²SCAN+rVV10": 1.73, "HSE06-D3(BJ)": 1.79, "rev-vdW-DF2": 1.54, "RPBE": 1.4}, {"member": "at the two atoms of one dimer (Ge–H and Ge–H)", "r²SCAN+rVV10": 1.49, "CCSD(T) on a cluster": 1.56, "HSE06-D3(BJ)": 1.49, "rev-vdW-DF2": 1.11, "RPBE": 0.98, "ωB97M-V": 1.65}], "agreement": {"margin": 0.03, "all methods but RPBE and CCSD(T) on a cluster": {"on_each_member's_sign": {"agree": 2, "disagree": 0}, "on_each_pair's_order": {"agree": 1, "disagree": 0}}, "all methods": {"on_each_member's_sign": {"agree": 2, "disagree": 0}, "on_each_pair's_order": {"agree": 1, "disagree": 0}}, "HSE06-D3(BJ) against r²SCAN+rVV10": {"on_each_member's_sign": {"agree": 2, "disagree": 0}, "on_each_pair's_order": {"agree": 1, "disagree": 0}, "mean_difference": 0.03, "mean_absolute_difference_as_percent_of_the_mean_size": 1.9, "mean_absolute_difference_in_changes_between_members_as_percent_of_their_mean_size": 25.0}, "rev-vdW-DF2 against r²SCAN+rVV10": {"on_each_member's_sign": {"agree": 2, "disagree": 0}, "on_each_pair's_order": {"agree": 1, "disagree": 0}, "mean_difference": -0.285, "mean_absolute_difference_as_percent_of_the_mean_size": 17.7, "mean_absolute_difference_in_changes_between_members_as_percent_of_their_mean_size": 79.2}, "RPBE against r²SCAN+rVV10": {"on_each_member's_sign": {"agree": 2, "disagree": 0}, "on_each_pair's_order": {"agree": 1, "disagree": 0}, "mean_difference": -0.42, "mean_absolute_difference_as_percent_of_the_mean_size": 26.1, "mean_absolute_difference_in_changes_between_members_as_percent_of_their_mean_size": 75.0}}}]}